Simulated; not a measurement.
{"formula": "BaNbO(IO3)5", "space_group": "Cc", "property": "band gap", "method": {"name": "HSE06, without phonons or spin–orbit coupling, but for the values that name the coupling", "program": "dft"}, "notes": ["HSE06's band edges were sought on its k-mesh, at points where the ground state's bands lie at or near their edges, and where its own levels pointed to a narrower gap. So a place that symmetry doesn't fix is usually taken from those bands, and is only rough.", "The change that spin–orbit coupling makes to the gap is from HSE06 made self-consistent with it.", "Coordinates of k are in the reciprocal axes of the conventional cell."], "values": {"band_gap_eV": 4.27, "gap_type": "indirect, but nearly direct", "valence_top_at": "zone-boundary point k = (1, 0, 0)", "conduction_bottom_at": "near k = (0, 0.44, 0)", "least_direct_gap_eV": 4.3, "least_direct_gap_at": "zone-boundary point k = (0.5, 0.5, −0.5)", "band_gap_with_spin_orbit_eV": 4.23, "gap_type_with_spin_orbit": "indirect", "least_direct_gap_with_spin_orbit_eV": 4.27}, "measured": ["Measured: band gap 3.64 eV."], "structure": {"cell": {"a": 14.063, "b": 7.515, "c": 14.913, "beta": 112.68}, "sites": [["Ba", "4a", -0.0006, 0.1449, -0.0001], ["Nb", "4a", 0.188, 0.472, 0.9095], ["I", "4a", 0.0381, 0.3279, 0.6674], ["I", "4a", 0.0526, 0.1569, 0.2804], ["I", "4a", 0.2553, 0.1524, 0.5734], ["I", "4a", 0.2953, 0.2955, 0.2255], ["I", "4a", 0.3488, 0.1269, 0.8843], ["O", "4a", 0.0244, 0.0926, 0.6449], ["O", "4a", 0.0656, 0.366, 0.3544], ["O", "4a", 0.1107, 0.2981, 0.8011], ["O", "4a", 0.1239, 0.1116, 0.4966], ["O", "4a", 0.1543, 0.3639, 0.9959], ["O", "4a", 0.2039, 0.3872, 0.2748], ["O", "4a", 0.214, 0.1074, 0.1671], ["O", "4a", 0.2368, 0.2898, 0.664], ["O", "4a", 0.2481, 0.0201, 0.9083], ["O", "4a", 0.2773, 0.3371, 0.4945], ["O", "4a", 0.325, 0.3568, 0.9242], ["O", "4a", 0.3789, 0.1885, 0.3373], ["O", "4a", 0.412, 0.1331, 0.1678], ["O", "4a", 0.453, 0.4401, 0.8123], ["O", "4a", 0.4576, 0.0668, 0.9925], ["O", "4a", 0.4788, 0.2376, 0.6659]], "relaxed_in": "r²SCAN", "starting_structure": "a measured one from the Crystallography Open Database"}, "ground_state": {"method": "r²SCAN", "program": "dft", "energy_above_hull_meV_per_atom": 0, "band_gap_eV": 3.34, "band_gap_with_spin_orbit_eV": 3.3, "magnetic_order": "none"}, "notes_on_the_results": {"on_the_method": {"known_error": "In our tests on 35 oxides of early transition metals to which it gave over 4 eV, HSE06's gap was always wider than the measured one, mostly an edge of absorption, by 1.0 eV on average."}}, "run_times": {"this_property": ["HSE06 single point with band energies (46 atoms, 15 k-points, bands at 7 k-points): 1.7 min on 32 vCPUs (AMD EPYC).", "HSE06 single point with band energies (46 atoms, 9 k-points, bands at 3 k-points): 97 s on 16 vCPUs (AMD EPYC).", "HSE06+SOC single point with band energies (46 atoms, 9 k-points, bands at 3 k-points): 8.9 min on 32 vCPUs (AMD EPYC).", "Together these used 6.1 vCPU-hours."]}}